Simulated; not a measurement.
{"formula": "Ra2EuBiO6", "space_group": "R-3", "property": "band gap", "method": {"name": "HSE06, without phonons or spin–orbit coupling", "program": "dft", "known_error": "We have no test on trivalent europium, whose empty 4f level may set the gap, and in our tests on three chalcogenides of divalent europium, whose gaps start from 4f levels, HSE06 was 1 to 1.5 eV narrower than the measured gap."}, "notes": ["Whether the gap is direct is judged in the zone of the magnetic cell, which is 4 times as large as the crystal's primitive cell and folds its bands.", "Spin–orbit coupling, which is left out, splits a partly filled f shell, and may change this gap markedly.", "The remaining notes are on the crystal's structure and ground state.", "Nearly all the compounds of Ra from which the hull is built are copies of like elements' compounds, so a missing competing phase is likelier than usual.", "r²SCAN puts Eu's filled 4f levels too high, which narrows the gap of a compound of divalent Eu or closes it, and its volume can be 5% too small. It also binds trivalent Eu too weakly, by about 0.6 eV for each Eu atom beyond its usual error, in our test against measurement.", "r²SCAN can choose the wrong magnetic order, or give one to a crystal that really has none."], "caution": "The crystal's structure or ground state is in some doubt; see the notes after the results.", "values": {"band_gap_eV": 3.23, "gap_type": "direct", "least_direct_gap_eV": 3.23, "band_gap_with_spin_orbit_eV": null}, "structure": {"cell": {"a": 6.207, "c": 15.11}, "sites": [["Ra", "6c", 0, 0, 0.2502], ["Eu", "3a", 0, 0, 0], ["Bi", "3b", 0, 0, 0.5], ["O", "18f", 0.0132, 0.4874, 0.247]], "relaxed_in": "r²SCAN", "starting_structure": "a guess, made by putting other elements into another crystal's structure, with its cell estimated from like compounds, by learned potentials and a fit to DFT's volumes"}, "ground_state": {"method": "r²SCAN", "program": "dft", "energy_above_hull_meV_per_atom": 0, "band_gap_eV": 0.38, "band_gap_with_spin_orbit_eV": 0.37, "magnetic_order": "antiferromagnetic", "kind_of_order_is_decided_in_this_method": false}, "notes_on_the_results": {"notes": ["HSE06 with spin–orbit coupling isn't set up here for magnets. The change that the coupling makes in r²SCAN would leave a gap of 3.22 eV, but what it does to this partly filled shell there needn't hold in HSE06.", "The remaining notes are on the crystal's structure and ground state.", "The crystal's relaxation began in space group C2/m with 10 atoms in the primitive cell, and didn't keep that symmetry, though it ended within 0.03 Å of some that it had lacked.", "Its Eu has a moment of about 6 μB, which marks it as trivalent, or nearly so. The real trivalent ion has no moment in its ground state, since its orbital moment, which is left out here, cancels its spin. r²SCAN also puts its one empty majority-spin 4f level at or just above the Fermi level, which closes any real gap or makes it far too narrow.", "The magnetic order is undecided, since the lowest states are too close to rank with confidence.", "The gap depends on the order: in r²SCAN and on the same k-points, another state, with a net moment of 6.0 μB per formula unit, has a gap that is 0.10 eV narrower.", "The starting and relaxed structures are both distorted forms of one more symmetric crystal, but about different axes of it. The given structure, and any values by direction, are those of one domain of that distortion. A mixture of domains, or warmth, could average the distortion out. The calculated state has this space group only to within 0.03 Å.", "The ground state's band edges weren't searched for again with spin–orbit coupling, so its gap with that may be too wide."]}, "run_times": {"this_property": ["HSE06 single point with band energies (40 atoms, 9 k-points, bands at 3 k-points, spin-polarised): 3.9 min on 32 vCPUs (Intel Xeon)."]}}